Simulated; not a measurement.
{"formula": "Y8Si3PTe4", "space_group": "R-3m", "property": "plasma frequency and Fermi velocity", "method": {"name": "r²SCAN+rVV10", "program": "The DFT code and BoltzTraP2 26.3.1", "known_error": "In our tests on 28 metals, its plasma frequencies missed the measured ones by 13% in the median and were mostly too high, most of all in the magnets Fe and FeSn, at 1.7 and 2.6 times the measured."}, "notes": ["BoltzTraP2 interpolated the bands from 65 irreducible k-points. The sums over the Fermi surface are at 300 K, without spin–orbit coupling. The plasma frequency is Drude's, unscreened. All electrons are taken to have one mean free path λ, which isn't calculated. Correlations that make electrons heavier are left out."], "values": {"plasma_frequency_eV": 2.73, "rms_fermi_velocity_1e5_m_per_s": 6.59, "resistivity_times_mean_free_path_1e-16_ohm_m2": 44.2, "lowest_plasma_frequency_eV": 2.46, "highest_plasma_frequency_eV": 2.85, "resistivity_times_mean_free_path_along_best_axis_1e-16_ohm_m2": 41.0, "resistivity_times_mean_free_path_along_worst_axis_1e-16_ohm_m2": 52.2}, "structure": {"cell": {"a": 8.39, "c": 21.151}, "sites": [["Y", "6c", 0, 0, 0.2399], ["Y", "18h", 0.1667, 0.8333, 0.5722], ["Si", "9d", 0.5, 0, 0.5], ["P", "3b", 0, 0, 0.5], ["Te", "3a", 0, 0, 0], ["Te", "9e", 0.5, 0, 0]], "relaxed_in": "r²SCAN+rVV10", "starting_structure": "a calculated one from the Alexandria database"}, "ground_state": {"method": "r²SCAN+rVV10", "program": "dft", "energy_above_hull_meV_per_atom": 2, "magnetic_order": "none"}, "notes_on_the_results": {"notes": ["The plasma frequency is 2.85 eV in the ab plane and 2.46 along c, with a root mean square of 2.73. On their own k-mesh, these sums have 0.18 states per eV and atom at the Fermi level.", "The resistivity times λ is 41.0 × 10⁻¹⁶ Ω m² in the ab plane and 52.2 along c, with a harmonic mean of 44.2."]}, "run_times": {"this_property": ["r²SCAN+rVV10 single point with band energies, 3 runs (16 atoms, 5×5×5 k-mesh): from 10 s (bands at 32 k-points) to 35 s (bands at 320 k-points) on 16 vCPUs (AMD EPYC), summing to 56 s.", "BoltzTraP2, band interpolation and Boltzmann transport, 2 runs (16 atoms, 4 bands): 3 s (32 irreducible k-points) and 3 s (65 irreducible k-points) on 4 vCPUs (AMD EPYC).", "Together these used 15 vCPU-minutes."]}}